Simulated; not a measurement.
{"material": "Fm-3m TiC(100) on I4₁/amd YSi₂(001)", "family": "joints between two conductors", "design": {"substrate": "YSi2", "film": "TiC", "fit": 1}, "method": "One abrupt interface between two stoichiometric slabs in vacuum, at 0 K, with the film strained to the substrate. Indices are on the axes of each space group's standard setting. Each crystal was relaxed beforehand in r²SCAN+rVV10 in VASP. The learned potential PET-MAD ranked its faces and endings, and with D3 chose the arrangement, and but for magnetic metals and some other magnets set the film's thinning and inner displacements and each slab's far face, which DFT holds as they are. r²SCAN+rVV10 in our DFT code (PAW, 480 eV, dipole correction) relaxed up to 6 Å on each side of the interface, and the same atoms of each slab alone, for up to three pairs of endings. The values are those of the pair with the highest work of separation less the cost of its two cuts, which is the potential's less what the bare slabs gain in DFT.", "check_against_measurements": {"summary": "The works were compared with published values for 30 pairs. The 6 pairs of solid elements, whose values rest on estimated surface energies, were 0.27 J/m² off (root mean square), but the 24 of a metal on a carbide, nitride or boride, mostly measured as liquid drops and then raised by 28% (the median by which the solid metals' calculated surface energies exceed their liquids' measured surface tensions), were 1.3 J/m² too high on average, and their differences hardly beat predicting none (1.15 against 1.26 J/m²). The work functions of 41 faces, nearly all of elements, were 0.31 eV off, and 0.11 eV too low on average. Works between other compounds, and the distance, are unchecked. About a fifth of the library was added after this comparison: most of its magnets, ordered alloys and semimetals, every crystal of over 24 atoms, and those with Pr, Nd or a noble gas.", "properties": {"work of separation": {"bar": "missed, with an error in a change of 1.18 J/m², against a bar of 0.45 and 1.44 for predicting no change", "least_change_taken_as_resolved": "1.45 J/m²"}, "contact potential": {"bar": "missed, with an error in a change of 0.41 eV, against a bar of 0.30 and 0.82 for predicting no change", "least_change_taken_as_resolved": "0.45 eV"}}}, "warnings": ["Nothing tests whether the two crystals would react, or whether this interface could be grown. Other faces, endings or oxygen contents can give very different values."], "caution": "Some of these results are doubtful; see the notes after them.", "substrate": {"formula": "YSi2", "space_group": "I4_1/amd", "lattice_lengths_A": [3.953, 3.953, 14.593], "face": "(001)", "cells_in_the_ending": 1, "outer_planes_before_relaxing": "Si, Y at 1.2 Å, Si at 2.4 Å", "bare_work_function_eV": 4.53}, "film": {"formula": "TiC", "space_group": "Fm-3m", "lattice_lengths_A": [4.326, 4.326, 4.326], "face": "(100)", "cells_in_the_ending": 1, "outer_planes_before_relaxing": "TiC, TiC at 2.2 Å", "note": "The lattice lengths are the unstrained crystal's, and the bare levels the strained film's.", "bare_work_function_eV": 4.65}, "fit": "8 cells of TiC(100) on 5 of YSi₂(001), with [010] along [2-10], in 78.1 Å² and 156 atoms; the film is strained by +2.2% and +2.2% in the plane and −0.8% along its normal", "values": {"work_of_separation_J_per_m2": 2.25, "shortest_distance_across_A": 1.81, "contact_potential_eV": 0.12}, "standard_errors": {}, "definitions": {"work_of_separation_J_per_m2": "The energy to part the interface into two relaxed slabs, with the film still strained.", "shortest_distance_across_A": "The shortest distance between an atom of the substrate and one of the film.", "contact_potential_eV": "The film's work function less the substrate's, on the bare faces that join."}, "search": ["the learned potential PET-MAD, with D3's dispersion, relaxed 32 placings, and has a work of separation of 2.47 J/m² for this one", "YSi₂ ends, before relaxing and in one cell of its face, in Si, Y at 1.2 Å, Si at 2.4 Å", "TiC ends, before relaxing and in one cell of its face, in TiC, TiC at 2.2 Å"], "other_endings": [], "bonding": "shortest distance across 1.81 Å (C–Si, the film's atom first); contacts within 1.17 times their covalent radii and 0.7 Å of both atoms' shortest: C–Si 6.4 per nm² at 1.81–1.88 Å, C–Y 2.6 per nm² at 2.62–2.93 Å, Ti–Y 1.3 per nm² at 3.31 Å", "structure": {"cell_A": [[3.953, 7.905, 0.0], [-7.905, 3.953, 0.0], [0.0, 0.0, 40.32]], "symbols": "Si Y Si Si Y Si Si Y Si Si Y Si Si Y Si Si Y Si Si Y Si Si Y Si Si Y Si Si Y Si Si Y Si Si Y Si Si Y Si Si Y Si Si Y Si Si Y Si Si Y Si Si Y Si Si Y Si Si Y Si Ti C Ti C Ti C Ti C Ti C Ti C Ti C Ti C Ti C Ti C Ti C Ti C Ti C Ti C Ti C Ti C Ti C Ti C Ti C Ti C Ti C Ti C Ti C Ti C Ti C Ti C Ti C Ti C Ti C Ti C Ti C Ti C Ti C Ti C Ti C Ti C Ti C Ti C Ti C Ti C Ti C Ti C Ti C Ti C Ti C Ti C Ti C Ti C", "substrate_atoms": 60, "positions_from_the_learned_potential_A": [[-1.97, 3.95, 7.27], [-3.95, 5.93, 8.37], [-1.97, 3.95, 9.56], [-1.97, 5.93, 10.81], [-3.95, 3.95, 12.0], [-1.98, 5.93, 13.12], [-3.95, 5.93, 14.37], [-2.01, 3.94, 15.45], [-3.84, 5.85, 16.68], [-3.97, 3.83, 17.98], [-2.63, 5.7, 19.7], [-0.01, 6.19, 20.6], [-1.97, 7.9, 7.27], [-3.95, 9.88, 8.37], [-1.97, 7.9, 9.56], [-1.97, 9.88, 10.81], [-3.95, 7.9, 12.0], [-1.98, 9.88, 13.12], [-3.95, 9.88, 14.37], [-1.97, 7.92, 15.45], [-3.84, 9.91, 16.69], [-3.83, 7.85, 17.89], [-1.99, 9.81, 19.16], [-6.21, 4.32, 20.67], [-5.93, 3.95, 7.27], [0.0, 1.97, 8.37], [-5.93, 3.95, 9.56], [-5.93, 5.93, 10.81], [-3.95, 11.86, 12.0], [-5.93, 5.93, 13.12], [0.0, 1.98, 14.37], [-5.91, 3.96, 15.52], [-0.13, 2.03, 16.69], [0.0, 0.04, 17.99], [-5.95, 6.07, 18.6], [-4.05, 8.18, 20.53], [-5.93, 7.9, 7.27], [0.0, 5.93, 8.37], [-5.93, 7.9, 9.56], [1.98, 5.93, 10.81], [-0.0, 3.95, 12.0], [1.98, 5.93, 13.12], [0.0, 5.93, 14.37], [1.98, 3.96, 15.52], [-0.15, 5.99, 16.76], [-0.24, 4.01, 18.01], [2.05, 5.81, 18.7], [3.27, 7.46, 20.62], [1.98, 7.9, 7.27], [0.0, 9.88, 8.37], [1.98, 7.9, 9.56], [-1.97, 1.97, 10.81], [-0.0, 7.9, 12.0], [-1.98, 1.98, 13.12], [-3.95, 1.98, 14.37], [1.98, 7.88, 15.53], [0.02, 9.73, 16.78], [-0.08, 7.78, 18.39], [-1.93, 2.0, 19.45], [0.69, 3.74, 20.55], [-2.02, 2.44, 32.96], [-4.0, 3.43, 33.05], [-4.0, 3.43, 30.89], [-2.02, 2.44, 30.9], [-2.02, 2.44, 28.76], [-3.99, 3.43, 28.77], [-3.99, 3.43, 26.62], [-2.02, 2.44, 26.61], [-2.03, 2.45, 24.5], [-3.99, 3.42, 24.44], [-3.98, 3.38, 22.39], [-2.04, 2.42, 22.2], [-0.04, 6.39, 32.96], [-2.02, 7.38, 33.05], [-2.02, 7.38, 30.89], [-0.04, 6.39, 30.9], [-0.04, 6.39, 28.76], [-2.02, 7.38, 28.77], [-2.02, 7.38, 26.62], [-0.04, 6.39, 26.62], [-0.05, 6.39, 24.5], [-2.02, 7.38, 24.45], [-2.0, 7.42, 22.39], [-0.02, 6.42, 22.41], [2.92, 7.38, 32.96], [0.95, 8.37, 33.05], [0.94, 8.37, 30.89], [2.92, 7.38, 30.9], [2.92, 7.38, 28.76], [0.95, 8.37, 28.77], [0.95, 8.37, 26.63], [2.92, 7.38, 26.63], [2.93, 7.39, 24.51], [0.94, 8.38, 24.46], [0.93, 8.41, 22.44], [2.94, 7.35, 22.42], [-5.97, 4.42, 32.96], [-0.04, 1.45, 33.05], [-0.04, 1.45, 30.89], [-5.97, 4.42, 30.9], [-5.97, 4.42, 28.76], [-0.04, 1.45, 28.77], [-0.04, 1.46, 26.63], [-5.97, 4.42, 26.63], [-5.96, 4.42, 24.51], [-0.05, 1.46, 24.47], [-0.08, 1.48, 22.43], [-5.96, 4.42, 22.45], [0.94, 3.43, 32.96], [-1.03, 4.42, 33.05], [-1.03, 4.42, 30.89], [0.94, 3.43, 30.9], [0.94, 3.43, 28.76], [-1.03, 4.41, 28.77], [-1.03, 4.42, 26.62], [0.94, 3.43, 26.62], [0.94, 3.44, 24.49], [-1.05, 4.41, 24.46], [-1.11, 4.4, 22.41], [0.95, 3.45, 22.37], [-4.0, 8.37, 32.96], [1.93, 5.4, 33.05], [1.93, 5.41, 30.89], [-4.0, 8.37, 30.9], [-4.0, 8.37, 28.76], [1.93, 5.4, 28.77], [1.93, 5.4, 26.63], [-4.0, 8.37, 26.62], [-4.0, 8.36, 24.49], [1.93, 5.4, 24.48], [1.94, 5.42, 22.44], [-4.02, 8.37, 22.39], [-1.03, 9.36, 32.96], [-3.01, 10.35, 33.05], [-3.01, 10.35, 30.89], [-1.03, 9.36, 30.9], [-1.03, 9.36, 28.76], [-3.01, 10.34, 28.77], [-3.01, 10.35, 26.63], [-1.03, 9.36, 26.61], [-1.03, 9.36, 24.51], [-3.0, 10.34, 24.49], [-2.95, 10.32, 22.46], [-1.03, 9.35, 22.26], [-3.01, 5.4, 32.96], [-4.98, 6.39, 33.05], [-4.98, 6.39, 30.89], [-3.01, 5.4, 30.9], [-3.01, 5.41, 28.76], [-4.98, 6.39, 28.77], [-4.98, 6.4, 26.62], [-3.01, 5.4, 26.6], [-3.01, 5.41, 24.48], [-4.97, 6.39, 24.45], [-4.97, 6.36, 22.39], [-3.01, 5.39, 22.2]], "relaxed_positions_A": [[-1.97, 3.95, 7.27], [-3.95, 5.93, 8.37], [-1.97, 3.95, 9.56], [-1.97, 5.93, 10.81], [-3.95, 3.95, 12.0], [-1.98, 5.93, 13.12], [-3.95, 5.93, 14.37], [-2.01, 3.95, 15.47], [-3.86, 5.85, 16.71], [-3.96, 3.83, 18.01], [-2.58, 5.69, 19.68], [-0.02, 6.2, 20.66], [-1.97, 7.9, 7.27], [-3.95, 9.88, 8.37], [-1.97, 7.9, 9.56], [-1.97, 9.88, 10.81], [-3.95, 7.9, 12.0], [-1.98, 9.88, 13.12], [-3.95, 9.88, 14.37], [-1.98, 7.92, 15.49], [-3.88, 9.87, 16.7], [-3.87, 7.84, 17.95], [-2.05, 9.81, 19.12], [-6.22, 4.29, 20.72], [-5.93, 3.95, 7.27], [0.0, 1.97, 8.37], [-5.93, 3.95, 9.56], [-5.93, 5.93, 10.81], [-3.95, 11.86, 12.0], [-5.93, 5.93, 13.12], [0.0, 1.98, 14.37], [-5.92, 3.95, 15.52], [-0.12, 2.03, 16.7], [-0.0, 0.02, 17.95], [-5.97, 6.06, 18.64], [-4.04, 8.14, 20.57], [-5.93, 7.9, 7.27], [0.0, 5.93, 8.37], [-5.93, 7.9, 9.56], [1.98, 5.93, 10.81], [0.0, 3.95, 12.0], [1.98, 5.93, 13.12], [0.0, 5.93, 14.37], [1.98, 3.96, 15.5], [-0.14, 5.97, 16.74], [-0.23, 4.01, 18.02], [2.02, 5.82, 18.73], [3.26, 7.46, 20.68], [1.98, 7.9, 7.27], [0.0, 9.88, 8.37], [1.98, 7.9, 9.56], [-1.97, 1.97, 10.81], [0.0, 7.9, 12.0], [-1.98, 1.98, 13.12], [-3.95, 1.98, 14.37], [1.98, 7.89, 15.51], [0.04, 9.77, 16.77], [-0.06, 7.85, 18.23], [-1.89, 1.96, 19.36], [0.65, 3.75, 20.6], [-2.02, 2.44, 33.02], [-3.99, 3.42, 33.11], [-3.99, 3.42, 30.95], [-2.02, 2.43, 30.96], [-2.02, 2.44, 28.82], [-3.99, 3.42, 28.83], [-3.99, 3.43, 26.69], [-2.02, 2.44, 26.67], [-2.03, 2.44, 24.59], [-3.99, 3.42, 24.51], [-3.98, 3.38, 22.45], [-2.05, 2.42, 22.25], [-0.04, 6.39, 33.02], [-2.02, 7.38, 33.11], [-2.02, 7.38, 30.95], [-0.04, 6.39, 30.96], [-0.04, 6.39, 28.82], [-2.02, 7.37, 28.83], [-2.02, 7.37, 26.69], [-0.04, 6.39, 26.68], [-0.06, 6.38, 24.57], [-2.02, 7.37, 24.52], [-1.99, 7.4, 22.45], [-0.01, 6.43, 22.47], [2.92, 7.38, 33.02], [0.95, 8.36, 33.11], [0.95, 8.37, 30.95], [2.92, 7.37, 30.96], [2.92, 7.38, 28.82], [0.95, 8.36, 28.83], [0.95, 8.36, 26.7], [2.93, 7.38, 26.69], [2.93, 7.39, 24.58], [0.94, 8.38, 24.52], [0.94, 8.4, 22.5], [2.94, 7.35, 22.48], [-5.97, 4.41, 33.02], [-0.04, 1.45, 33.11], [-0.04, 1.45, 30.95], [-5.97, 4.41, 30.96], [-5.97, 4.41, 28.82], [-0.04, 1.45, 28.83], [-0.04, 1.45, 26.69], [-5.97, 4.41, 26.69], [-5.96, 4.41, 24.57], [-0.06, 1.46, 24.54], [-0.08, 1.48, 22.49], [-5.97, 4.41, 22.5], [0.95, 3.42, 33.02], [-1.03, 4.41, 33.11], [-1.03, 4.41, 30.95], [0.95, 3.42, 30.96], [0.95, 3.42, 28.82], [-1.03, 4.41, 28.83], [-1.03, 4.41, 26.69], [0.95, 3.43, 26.68], [0.93, 3.43, 24.56], [-1.05, 4.41, 24.53], [-1.12, 4.39, 22.48], [0.94, 3.44, 22.41], [-4.0, 8.36, 33.02], [1.93, 5.4, 33.11], [1.93, 5.4, 30.95], [-4.0, 8.36, 30.96], [-4.0, 8.37, 28.82], [1.94, 5.4, 28.83], [1.94, 5.39, 26.69], [-4.0, 8.36, 26.68], [-3.98, 8.33, 24.56], [1.93, 5.39, 24.54], [1.95, 5.41, 22.52], [-4.01, 8.36, 22.43], [-1.03, 9.35, 33.02], [-3.01, 10.34, 33.11], [-3.01, 10.34, 30.95], [-1.03, 9.35, 30.96], [-1.03, 9.35, 28.82], [-3.0, 10.34, 28.83], [-3.01, 10.34, 26.7], [-1.03, 9.35, 26.67], [-1.02, 9.36, 24.59], [-2.99, 10.34, 24.55], [-2.96, 10.31, 22.54], [-1.03, 9.34, 22.33], [-3.01, 5.4, 33.02], [-4.98, 6.39, 33.11], [-4.98, 6.39, 30.95], [-3.01, 5.4, 30.96], [-3.01, 5.4, 28.82], [-4.98, 6.39, 28.83], [-4.98, 6.39, 26.69], [-3.01, 5.4, 26.67], [-3.0, 5.4, 24.56], [-4.97, 6.38, 24.51], [-4.97, 6.35, 22.45], [-3.0, 5.37, 22.24]], "largest_force_eV_per_A": 0.045}, "notes_on_the_results": {"warnings": ["The joined cell has rearranged, moving an atom of Si in YSi₂ by 2.3 Å, and another search could end elsewhere."]}, "run_times": ["structure search with the learned potential PET-MAD and D3 (156 atoms): 220 s on 16 vCPUs (AMD EPYC).", "r²SCAN+rVV10 relaxation of a slab in our DFT code, 3 runs (60 to 156 atoms): 27 to 214 s each on 16 vCPUs (AMD EPYC, Intel Xeon).", "r²SCAN+rVV10 single point of a slab in our DFT code, 3 runs (60 to 156 atoms): 29 to 268 s each on 16 vCPUs (AMD EPYC, Intel Xeon)."]}